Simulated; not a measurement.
{"title": "A matched pair for the selective deposition of TaN: Ta(NMe₂)₅, with SiMe₂(NMe₂)₂ as the inhibitor, on Cu(111) and on SiO₂", "precursor": "Ta(NMe₂)₅ [pentakis(dimethylamido)tantalum]", "inhibitor": "SiMe₂(NMe₂)₂ [bis(dimethylamino)dimethylsilane]", "co-reactant": "NH₃ [ammonia]", "series": ["Selective deposition: each precursor, after SiMe₂(NMe₂)₂ [bis(dimethylamino)dimethylsilane], on two surfaces. The first is bare Cu(111), and the second is amorphous SiO₂ with 4.1 OH per nm²", "Selective deposition: Ta(NMe₂)₅ [pentakis(dimethylamido)tantalum], after each inhibitor, on two surfaces. The first is bare Cu(111), and the second is amorphous SiO₂ with 4.1 OH per nm²"], "method": "Plane-wave PAW DFT, on periodic slabs. Learned potentials quenched any glass and proposed the poses and paths, and r²SCAN+rVV10 refined the lowest, so it gives the structures, bond lengths and charges. The other functionals' energies are single points on those structures, with hybrids only where the slab has a gap. A lower pose or path may exist, and only a few sorts of first reaction were searched. On a layer those were up to three sorts at what is left of the surface, and one attack on the inhibitor.", "known_errors": "Such calculations failed our test of whether they predict a measured selectivity. A kinetic rule, which we fixed beforehand, turned their energies into a call of growth on one surface, on the other, or with no selectivity. It was right for 22 of 50 published cases (44%), where always saying “no selectivity” is right for 25. Of the 25 selective cases it got 6 and had 3 backwards, and it called 9 of the other 25 selective. Where all the functionals agreed it was right for 19 of 38. On 24 further cases it got 11, as does that same guess. This tests the slabs, the energies and that rule together, and says nothing of any one energy's accuracy. The simpler comparisons of rates that are given here weren't tested themselves, and neither they nor the methods' agreement should be read as a forecast of whether or where a film grows. Each surface is one small, ideal patch, which is taken to stay as it is. A rate is that of the most reactive site that was found, however scarce, so a face with few such sites can seem as reactive as one with many. Steps, grain boundaries, dirt, later reactions, the precursor's decomposition in the gas and the growth of nuclei are left out, so a ratio of first steps' rates isn't a film's selectivity. This method's transition states missed our check against measurements: r²SCAN+rVV10 put 18 of 19, mostly of small molecules on silicon and metals, lower against the gas than experiments do, and was off by 0.38 eV on average (76% of their mean size, or 3.7 decades in a rate at 250 °C), and rev-vdW-DF2 by 0.30 eV (59%). A second check judged r²SCAN+rVV10's mean errors by pass marks that we fixed beforehand. Its measurements are mostly of small molecules, and its desorptions mostly of weakly bound ones, near 200 K. The 55 free-energy barriers to desorption from metals were 22% off, mostly too high, which passes, but is no better than guessing one value for all (rev-vdW-DF2 was 30% off, mostly too low, and misses). Without Au and Ag r²SCAN+rVV10's error is 32%, which would miss. The 31 on bare oxides and graphite were 18% off, which passes (rev-vdW-DF2 was 29% off, and misses). The 20 prefactors of desorption were 1.5 decades off, mostly too high, which only just passes, but is no better than guessing one value for all. The 16 free-energy barriers to a first reaction on metals were 26% off, mostly too low, which misses (rev-vdW-DF2 was 26% off, mostly too low, and misses). The 14 free-energy barriers to a layer's decomposition on metals were 51% off, mostly too high, which misses, and is no better than guessing one value for all (rev-vdW-DF2 was 50% off, and misses). The worst was four times too high, in a perfect layer that left its fragments no free site, and 3 more layers gave no value. The 10 chances that a precursor reacts at a collision were 4.2 decades off, too high in 8, which misses, and is no better than guessing one value for all (rev-vdW-DF2 was 4.0 decades off, too high in 8, and misses). About half of those references are our estimates from the dose that saturates a face, whereas the calculation is for its best site. The 12 chances that H₂ or CH₄ reacts at a collision with a metal were 1.6 decades off, too high in 12, which passes (rev-vdW-DF2 was 1.0 decades off, too high in 10, and passes). The 43 full layers' densities were 27% off, which misses. On metals the outcome was right for 42 of 43 molecules that react on heating, and 18 of 27 that leave whole, which misses. Another 5 of its slowest cases hadn't ended. No rate was checked for a precursor of Mo, Ru or Hf, on a native oxide, or for any precursor on a layer. The SiO₂ slab isn't in its lowest form. The values here count from the slab as it was prepared, unless they say otherwise.", "definitions": "Energies are electronic ones, in eV, with no zero-point term. A binding energy, a top and a reaction energy count from the surface and the molecule apart, and are negative where they lie lower. A reaction's top is its highest saddle, or what stands in for one, and its products may lie higher still. Its barrier is that top above the whole molecule's bound state, as it's given. No barrier was searched between that state and the gas or a path's start, so the desorption barrier is taken as the binding's size. A reaction's values are those of the site where its path was followed, and its product may lie lower at another. A table of the fastest reaction's rates takes each method's own fastest at each temperature. But on a layer each reaction's way in from the gas was followed too, and gives the top where it's the harder step. A layer's loss counts from the intact layer, with any co-reactant apart. It's that of one of the better-held molecules, so a weaker one may go sooner, and the last ones later. A method that has no value for it is given r²SCAN+rVV10's in the fates. Those and the uptakes are a freshly dosed layer's, before any co-reactant. A star marks what is bound to the surface, and ·H a molecule or ligand that has taken up a hydrogen.", "rates": {"about": "Rates are by transition-state theory, from each named method's energies on r²SCAN+rVV10's structures, with a value for each temperature. The spread is the range of the methods' logarithms. rev-vdW-DF2 and optB88-vdW are close kin, so their agreement shows little. Gases are ideal, with their translation, rigid rotation, symmetry number and spin. Calculated vibrations are r²SCAN+rVV10's harmonic ones, of the whole molecule and of the surface's light atoms that it engages. A small imaginary one counts as real, and any under 50 cm⁻¹ is raised to that. Estimated vibrations come from a rule of ours, which turns a gas's rigid motions into soft vibrations and is fitted to calculated ones, so their prefactors are only typical ones. On 919 calculated states, most of them outside that fit, it misses the free energy's thermal part by 12% on average (about 13-fold in a rate at 280 °C), and by far more with bulky ligands, so it's shifted to match a like calculated state where there is one. For a bulky precursor that is bonded or reacting on an insulator's layer, that shift instead comes from fits of ours to how tightly its structure is held, made on about 4,000 calculated states. With each face left out in turn, they miss those states' thermal part by 5% on average (about threefold in a rate at 250 °C). They're less sure in the most crowded states, and at a top that is no saddle. Every site is taken to cover 0.2 nm², to match the calculated one, to ignore its neighbours and to trap each molecule that strikes it while it's empty. Desorption follows from that by detailed balance. “At once” marks a constant over kT/h, about 10¹³ s⁻¹, where this theory fails and no spread is given. A reaction's rate is how fast an unreacted site is converted for good, if that were its only reaction. A product can fall back until its by-product leaves, or until a further step uses it up, which is assumed to take a second. Only the time that a site spends unreacted is counted, so a rate can exceed that step's. A layer's group that leaves as a molecule counts as lost only once it's in the gas. An H atom that splits off an arriving molecule on a metal is assumed not to return. The rate includes the wait for a molecule, so it can't exceed the collisions, and methods that all reach that limit may still differ on the barrier. Tunnelling, other conformers and a weakly bound molecule's free gliding are left out, so the spread isn't the whole error. These are single steps on an ideal face, and not rates of growth.", "celsius": [150, 250, 350], "pressures_Pa": {"precursor": 10, "inhibitor": 100, "co-reactant": 100}}, "surfaces": {"Cu(111)": {"is": "bare Cu(111)", "work_function_eV": {"r²SCAN+rVV10": 4.93}}, "SiO₂": {"is": "amorphous SiO₂ with 4.1 OH per nm²", "note": "This is one patch of 1.5 nm² of one glass, whose sites differ from each other and from other patches'. It has strained small rings, and hollows about 5 Å deep.", "slab's_band_edges_from_the_vacuum_eV": {"r²SCAN+rVV10": {"highest_filled": -8.15, "lowest_empty": -1.93}, "HSE06-D3(BJ)": {"highest_filled": -9.09, "lowest_empty": -1.75}}}}, "precursor_on_the_clean_surfaces": {"Cu(111)": {"cell": "0.88 nm², 64 atoms before the gas, 4×4 k-points and 510 eV", "doubts": ["Some of these results are doubtful; see the notes after them."], "whole_molecule": {"held_by": "no bond or hydrogen bond, going by distances", "shortest_distances_Å": {"its H to the face's Cu": 2.33}, "bader_charge_of_the_bound_molecule_e": 0.0, "binding_energy_eV": {"r²SCAN+rVV10": -1.32, "rev-vdW-DF2": -1.03, "optB88-vdW": -1.34, "spread": "0.31 eV (23%)"}, "vibrations": "calculated", "desorption": {"log10_prefactor_per_second_at_250_C": 18.3, "log10_rate_constant_per_second": {"r²SCAN+rVV10": [2.8, 5.8, 7.8], "rev-vdW-DF2": [6.3, 8.6, 10.1], "optB88-vdW": [2.6, 5.6, 7.6], "spread": [3.7, 3.0, 2.5]}}}, "fastest_reaction_by_r²SCAN+rVV10_at_250_C": {"equation": "Ta(NMe₂)₅ → C₁₀H₂₉N₅Ta* + H*, by C–H scission", "doubts": ["Some of these results are doubtful; see the notes after them."], "sort": "scission of one of its C–H bonds", "lengths_at_its_top_Å": {"C–H, parting": 1.8}, "bader_charge_of_the_gas's_atoms_at_its_end_e": -0.24, "barrier_eV": {"r²SCAN+rVV10": 0.67, "rev-vdW-DF2": 0.69, "optB88-vdW": 0.75, "spread": "0.08 eV (12%)"}, "top_eV": {"r²SCAN+rVV10": -0.65, "rev-vdW-DF2": -0.34, "optB88-vdW": -0.59, "spread": "0.31 eV (48%)"}, "reaction_energy_eV": {"r²SCAN+rVV10": -0.87, "rev-vdW-DF2": -0.47, "optB88-vdW": -0.72, "spread": "0.40 eV (46%)"}, "vibrations": "calculated", "log10_prefactor_per_second_at_250_C": 12.7, "notes_on_the_results": {"doubts": ["By r²SCAN+rVV10 at 250 °C its H could return within a second, so its rate holds only if that H is carried off.", "On its path the molecule comes near its periodic image, so the values include that contact."]}}, "log10_rate_of_the_fastest_reaction_per_site_per_second": {"r²SCAN+rVV10": [4.1, 4.0, 3.8], "rev-vdW-DF2": [3.2, 2.3, 1.7], "optB88-vdW": [4.0, 4.0, 3.5], "spread": [0.9, 1.7, 2.1]}, "other_reactions": [{"equation": "Ta(NMe₂)₅ → Ta(NMe₂)₄* + NMe₂*", "doubts": ["Some of these results are doubtful; see the notes after them."], "r²SCAN+rVV10": {"reaction_energy_eV": -0.8}, "notes_on_the_results": {"doubts": ["At 250 °C its product mostly falls back.", "On its path the molecule comes near its periodic image, so the values include that contact."]}}], "notes_on_the_results": {"doubts": ["The bound molecule comes within 2.6 Å of its periodic image, so its energy includes that contact."]}}, "SiO₂": {"cell": "1.45 nm², 101 atoms before the gas, 1×1 k-points and 540 eV", "whole_molecule": {"held_by": "2 hydrogen bonds between its N and the face's H", "shortest_distances_Å": {"its N to the face's H": 1.66}, "its_most_stretched_bond": "Ta–N, by 6%", "bader_charge_of_the_bound_molecule_e": 0.17, "binding_energy_eV": {"r²SCAN+rVV10": -1.24, "rev-vdW-DF2": -1.12, "optB88-vdW": -1.49, "HSE06-D3(BJ)": -1.28, "ωB97M-V": -1.2, "spread": "0.37 eV (30%)"}, "vibrations": "calculated", "desorption": {"log10_prefactor_per_second_at_250_C": 19.8, "log10_rate_constant_per_second": {"r²SCAN+rVV10": [5.8, 8.5, 10.3], "rev-vdW-DF2": [7.3, 9.7, 11.3], "optB88-vdW": [2.9, 6.1, 8.3], "HSE06-D3(BJ)": [5.3, 8.1, 10.0], "ωB97M-V": [6.3, 8.9, 10.6], "spread": [4.4, 3.6, 3.0]}}}, "fastest_reaction_by_r²SCAN+rVV10_at_250_C": {"equation": "O–H* + Ta(NMe₂)₅ → O–Ta(NMe₂)₄* + HNMe₂", "doubts": ["Some of these results are doubtful; see the notes after them."], "sort": "exchange of its NMe₂ with the face's O–H", "lengths_at_its_top_Å": {"O–H, parting": 1.13, "H–N, forming": 1.36, "Ta–O, forming": 3.22}, "barrier_eV": {"r²SCAN+rVV10": 0.02, "rev-vdW-DF2": 0.03, "optB88-vdW": 0.03, "HSE06-D3(BJ)": 0.04, "ωB97M-V": 0.05, "spread": "0.03 eV"}, "top_eV": {"r²SCAN+rVV10": -1.22, "rev-vdW-DF2": -1.09, "optB88-vdW": -1.46, "HSE06-D3(BJ)": -1.24, "ωB97M-V": -1.15, "spread": "0.37 eV (30%)"}, "reaction_energy_with_the_by_product_in_the_gas_eV": {"r²SCAN+rVV10": -1.57, "rev-vdW-DF2": -1.45, "optB88-vdW": -1.75, "HSE06-D3(BJ)": -1.73, "ωB97M-V": -1.64, "spread": "0.30 eV (19%)"}, "vibrations": "calculated", "log10_prefactor_per_second_at_250_C": 12.9, "notes_on_the_results": {"doubts": ["Another proposed path, which might be lower, came to nothing in DFT."]}}, "log10_rate_of_the_fastest_reaction_per_site_per_second": {"r²SCAN+rVV10": [4.1, 4.1, 4.0], "rev-vdW-DF2": [4.1, 4.1, 4.0], "optB88-vdW": [4.1, 4.1, 4.0], "HSE06-D3(BJ)": [4.1, 4.1, 4.0], "ωB97M-V": [4.1, 4.1, 4.0], "spread": [0.0, 0.0, 0.0]}}}, "inhibitor_on_the_clean_surfaces": {"Cu(111)": {"cell": "0.88 nm², 64 atoms before the gas, 4×4 k-points and 510 eV", "whole_molecule": {"held_by": "no bond or hydrogen bond, going by distances", "shortest_distances_Å": {"its N to the face's Cu": 2.35}, "its_most_stretched_bond": "Si–N, by 3%", "bader_charge_of_the_bound_molecule_e": 0.01, "binding_energy_eV": {"r²SCAN+rVV10": -1.16, "rev-vdW-DF2": -0.77, "optB88-vdW": -0.94, "spread": "0.39 eV (34%)"}, "vibrations": "calculated", "desorption": {"log10_prefactor_per_second_at_250_C": 19.7, "log10_rate_constant_per_second": {"r²SCAN+rVV10": [6.9, 9.4, 11.0], "rev-vdW-DF2": [11.5, "at once", "at once"], "optB88-vdW": [9.5, 11.5, 12.8], "spread": [4.6, null, null]}}}, "fastest_reaction_by_r²SCAN+rVV10_at_250_C": {"equation": "SiMe₂(NMe₂)₂ → C₆H₁₇N₂Si* + H*, by C–H scission", "doubts": ["Some of these results are doubtful; see the notes after them."], "sort": "scission of one of its C–H bonds", "lengths_at_its_top_Å": {"C–H, parting": 1.96}, "bader_charge_of_the_gas's_atoms_at_its_end_e": -0.38, "barrier_eV": {"r²SCAN+rVV10": 1.09, "rev-vdW-DF2": 0.92, "optB88-vdW": 0.98, "spread": "0.17 eV (16%)"}, "top_eV": {"r²SCAN+rVV10": -0.06, "rev-vdW-DF2": 0.15, "optB88-vdW": 0.04, "spread": "0.21 eV"}, "reaction_energy_eV": {"r²SCAN+rVV10": -0.47, "rev-vdW-DF2": -0.07, "optB88-vdW": -0.18, "spread": "0.40 eV (85%)"}, "vibrations": "calculated", "log10_prefactor_per_second_at_250_C": 14.9, "notes_on_the_results": {"doubts": ["By r²SCAN+rVV10 at 250 °C its H could return within a second, so its rate holds only if that H is carried off.", "Its reaction energy is that of a lower form of the product, to which no way was calculated."]}}, "log10_rate_of_the_fastest_reaction_per_site_per_second": {"r²SCAN+rVV10": [1.8, 1.5, 1.3], "rev-vdW-DF2": [-0.7, -0.6, -0.5], "optB88-vdW": [0.6, 0.5, 0.4], "spread": [2.5, 2.1, 1.8]}, "other_reactions": [{"equation": "SiMe₂(NMe₂)₂ → SiMe₂(NMe₂)* + NMe₂*", "doubts": ["Some of these results are doubtful; see the notes after them."], "r²SCAN+rVV10": {"reaction_energy_eV": -0.65}, "notes_on_the_results": {"doubts": ["At 250 °C its product mostly falls back.", "Another proposed path, which might be lower, came to nothing in DFT.", "On its path the molecule comes near its periodic image, so the values include that contact.", "Its reaction energy is that of a lower form of the product, to which no way was calculated."]}}]}, "SiO₂": {"cell": "1.45 nm², 101 atoms before the gas, 1×1 k-points and 540 eV", "whole_molecule": {"held_by": "2 hydrogen bonds between its N and the face's H", "shortest_distances_Å": {"its N to the face's H": 1.6}, "bader_charge_of_the_bound_molecule_e": 0.17, "binding_energy_eV": {"r²SCAN+rVV10": -1.3, "rev-vdW-DF2": -1.23, "optB88-vdW": -1.45, "HSE06-D3(BJ)": -1.28, "ωB97M-V": -1.21, "spread": "0.24 eV (18%)"}, "vibrations": "calculated", "desorption": {"log10_prefactor_per_second_at_250_C": 20.2, "log10_rate_constant_per_second": {"r²SCAN+rVV10": [5.7, 8.5, 10.3], "rev-vdW-DF2": [6.5, 9.1, 10.9], "optB88-vdW": [3.9, 7.0, 9.1], "HSE06-D3(BJ)": [5.9, 8.6, 10.4], "ωB97M-V": [6.7, 9.3, 11.0], "spread": [2.8, 2.3, 1.9]}}}, "fastest_reaction_by_r²SCAN+rVV10_at_250_C": {"equation": "O–H* + SiMe₂(NMe₂)₂ → O–SiMe₂(NMe₂)* + HNMe₂", "sort": "exchange of its NMe₂ with the face's O–H", "lengths_at_its_top_Å": {"O–H, parting": 1.95, "H–N, forming": 1.02, "Si–O, forming": 2.2}, "barrier_eV": {"r²SCAN+rVV10": 0.5, "rev-vdW-DF2": 0.55, "optB88-vdW": 0.45, "HSE06-D3(BJ)": 0.6, "ωB97M-V": 0.35, "spread": "0.25 eV (50%)"}, "top_eV": {"r²SCAN+rVV10": -0.8, "rev-vdW-DF2": -0.68, "optB88-vdW": -0.99, "HSE06-D3(BJ)": -0.69, "ωB97M-V": -0.86, "spread": "0.31 eV (39%)"}, "desorption_barrier_of_the_by_product_eV": {"r²SCAN+rVV10": 0.41, "optB88-vdW": 0.54, "HSE06-D3(BJ)": 0.41, "ωB97M-V": 0.45}, "vibrations": "calculated", "log10_prefactor_per_second_at_250_C": 11.3}, "log10_rate_of_the_fastest_reaction_per_site_per_second": {"r²SCAN+rVV10": [3.6, 2.3, 1.4], "rev-vdW-DF2": [2.3, 1.2, 0.4], "optB88-vdW": [4.6, 4.1, 2.9], "HSE06-D3(BJ)": [2.3, 1.2, 0.4], "ωB97M-V": [4.4, 2.9, 1.8], "spread": [2.3, 2.9, 2.5]}}}, "inhibitor_layers": {"Cu(111)": {"form": "a layer of SiC₆H₁₇N₂ from SiMe₂(NMe₂)₂, held by C–Cu bonds (SiMe₂(NMe₂)₂ → SiC₆H₁₇N₂* + ½ H₂)", "molecules_in_the_cell": 3, "molecules_per_nm2": 2.0, "height_Å": 6.1, "bonds_to_the_face": {"C–Cu": {"for_each_molecule": 1.7, "mean_Å": 2.16}, "N–Cu": {"for_each_molecule": 0.7, "mean_Å": 2.19}}, "share_of_the_face_hidden_from_above": 0.95, "widest_opening_from_above_Å": 1.1, "widest_opening_with_one_missing_Å": 5.5, "energy_of_adding_the_first_eV": {"r²SCAN+rVV10": -0.42, "rev-vdW-DF2": 0.03, "optB88-vdW": -0.05, "spread": "0.45 eV (107%)"}, "notes_on_the_results": {"doubts": ["By r²SCAN+rVV10 this form wouldn't be taken up in 100 s at 100 Pa and then stay for a second, between 100 and 300 °C, so the layer may not form.", "At 200 °C, with the inhibitor at 100 Pa and what it gives off at 0.1 Pa, this layer's free energy is about 1.4 eV a cell above that of the clean face, by r²SCAN+rVV10 and a lone molecule's thermal terms. So it would fill only with more of the inhibitor, or less of that gas."]}}, "SiO₂": {"form": "a layer of SiC₄H₁₂N from SiMe₂(NMe₂)₂, held by Si–O bonds, in place of some of the face's H (SiMe₂(NMe₂)₂ + H* → SiC₄H₁₂N* + C₂H₇N)", "molecules_in_the_cell": 3, "molecules_per_nm2": 2.1, "height_Å": 3.8, "bonds_to_the_face": {"Si–O": {"for_each_molecule": 1.0, "mean_Å": 1.68}}, "share_of_the_face_hidden_from_above": 0.74, "widest_opening_from_above_Å": 4.0, "widest_opening_with_one_missing_Å": 6.1, "face's_protons_left_in_the_cell": {"O–H": 3}, "energy_of_adding_the_first_eV": {"r²SCAN+rVV10": -1.47, "rev-vdW-DF2": -1.4, "optB88-vdW": -1.56, "HSE06-D3(BJ)": -1.49, "ωB97M-V": -1.41, "spread": "0.16 eV (11%)"}, "loss_by_heat": {"equation": "C₄H₁₂NOSi* + H* → C₄H₁₃NOSi", "doubts": ["Some of these results are doubtful; see the notes after them."], "top_eV": {"r²SCAN+rVV10": 2.06, "rev-vdW-DF2": 1.89, "optB88-vdW": 1.96, "HSE06-D3(BJ)": 2.03, "ωB97M-V": 2.03, "spread": "0.17 eV (8%)"}, "reaction_energy_with_the_by_product_in_the_gas_eV": {"r²SCAN+rVV10": 2.52, "rev-vdW-DF2": 2.26, "optB88-vdW": 2.59, "HSE06-D3(BJ)": 2.54, "ωB97M-V": 2.56, "spread": "0.33 eV (13%)"}, "vibrations": "calculated", "log10_rate_per_molecule_per_second": {"r²SCAN+rVV10": [-11.2, -6.6, -3.4], "rev-vdW-DF2": [-9.2, -4.9, -2.0], "optB88-vdW": [-10.5, -5.7, -2.6], "HSE06-D3(BJ)": [-10.9, -6.3, -3.2], "ωB97M-V": [-10.9, -6.3, -3.2], "spread": [2.0, 1.7, 1.4]}, "notes_on_the_results": {"doubts": ["Another proposed path, which might be lower, came to nothing in DFT.", "A path with a saddle 0.22 eV lower was passed over, for its poorer product or its other stages.", "The layer is crowded, in that its weakest molecule gains 0.5 eV less than a lone one in r²SCAN+rVV10. Any one molecule's loss can relieve that, so a fast loss may only thin the layer."]}}, "loss_by_NH₃": {"equation": "C₄H₁₂NSi* + NH₃ → C₄H₁₄N₂Si + H*", "doubts": ["Some of these results are doubtful; see the notes after them."], "top_eV": {"r²SCAN+rVV10": 0.95, "rev-vdW-DF2": 0.9, "optB88-vdW": 0.89, "HSE06-D3(BJ)": 1.01, "ωB97M-V": 1.0, "spread": "0.12 eV (13%)"}, "reaction_energy_with_the_by_product_in_the_gas_eV": {"r²SCAN+rVV10": 0.9, "rev-vdW-DF2": 0.76, "optB88-vdW": 1.04, "HSE06-D3(BJ)": 0.95, "ωB97M-V": 1.03, "spread": "0.28 eV (31%)"}, "vibrations": "calculated", "log10_rate_per_molecule_per_second": {"r²SCAN+rVV10": [-10.8, -8.4, -6.8], "rev-vdW-DF2": [-10.2, -7.9, -6.4], "optB88-vdW": [-10.0, -7.8, -6.3], "HSE06-D3(BJ)": [-11.4, -9.0, -7.3], "ωB97M-V": [-11.3, -8.9, -7.2], "spread": [1.4, 1.2, 1.0]}, "notes_on_the_results": {"doubts": ["The layer is crowded, in that its weakest molecule gains 0.5 eV less than a lone one in r²SCAN+rVV10. Any one molecule's loss can relieve that, so a fast loss may only thin the layer."]}}}}, "precursor_on_a_full_layer": {"Cu(111)": "It wasn't calculated, since this layer isn't shown to stay at any of these temperatures, by any of the methods.", "SiO₂": {"cell": "1.45 nm², with 152 atoms in the slab and its layer, 1×1 k-points and a cutoff of 540 eV", "whole_molecule": {"held_by": "no bond or hydrogen bond, going by distances", "shortest_distances_Å": {"its H to an inhibitor's H": 2.17}, "height_of_its_Ta_above_the_undisturbed_layer's_highest_heavy_atom_Å": 2.4, "bader_charge_of_the_bound_molecule_e": 0.01, "binding_energy_eV": {"r²SCAN+rVV10": -0.82, "rev-vdW-DF2": -0.76, "optB88-vdW": -1.15, "HSE06-D3(BJ)": -0.88, "ωB97M-V": -0.91, "spread": "0.39 eV (48%)"}, "vibrations": "estimated", "desorption": {"log10_prefactor_per_second_at_250_C": 19.6, "log10_rate_constant_per_second": {"r²SCAN+rVV10": [11.2, 12.8, "at once"], "rev-vdW-DF2": [12.0, "at once", "at once"], "optB88-vdW": [7.3, 9.7, 11.3], "HSE06-D3(BJ)": [10.5, 12.3, "at once"], "ωB97M-V": [10.1, 11.9, "at once"], "spread": [4.7, null, null]}}}, "fastest_reaction_by_r²SCAN+rVV10_at_250_C": {"equation": "O–H* + Ta(NMe₂)₅ → O–Ta(NMe₂)₄* + HNMe₂", "doubts": ["Some of these results are doubtful; see the notes after them."], "sort": "exchange of its NMe₂ with the face's O–H", "lengths_at_its_top_Å": {"O–H, parting": 1.58, "H–N, forming": 1.06, "Ta–O, forming": 2.98}, "barrier_eV": {"r²SCAN+rVV10": 1.1, "rev-vdW-DF2": 1.37, "optB88-vdW": 1.23, "HSE06-D3(BJ)": 1.37, "ωB97M-V": 0.94, "spread": "0.43 eV (39%)"}, "top_eV": {"r²SCAN+rVV10": 0.29, "rev-vdW-DF2": 0.61, "optB88-vdW": 0.09, "HSE06-D3(BJ)": 0.49, "ωB97M-V": 0.03, "spread": "0.58 eV (200%)"}, "reaction_energy_with_the_by_product_in_the_gas_eV": {"r²SCAN+rVV10": 0.68, "rev-vdW-DF2": 0.99, "optB88-vdW": 0.6, "HSE06-D3(BJ)": 0.75, "ωB97M-V": 0.39, "spread": "0.60 eV (88%)"}, "desorption_barrier_of_the_by_product_eV": {"r²SCAN+rVV10": 0.61, "rev-vdW-DF2": 0.47, "optB88-vdW": 0.64, "HSE06-D3(BJ)": 0.42, "ωB97M-V": 0.72, "spread": "0.30 eV (49%)"}, "vibrations": "calculated and estimated", "log10_prefactor_per_second_at_250_C": 9.9, "notes_on_the_results": {"doubts": ["Its saddle wasn't followed down to the reactants and the products."]}}, "log10_rate_of_the_fastest_reaction_per_site_per_second": {"r²SCAN+rVV10": [-11.9, -10.7, -9.9], "rev-vdW-DF2": [-15.8, -13.9, -12.6], "optB88-vdW": [-9.5, -8.8, -8.3], "HSE06-D3(BJ)": [-14.3, -12.7, -11.6], "ωB97M-V": [-8.8, -8.3, -7.9], "spread": [7.0, 5.6, 4.7]}, "other_reactions": [{"equation": "O–[C₄H₁₂NSi]* + Ta(NMe₂)₅ → O–Ta(NMe₂)₄* + [C₄H₁₂NSi]NMe₂, where the inhibitor's group is in square brackets", "doubts": ["Its way in between the inhibitors wasn't followed all the way from the gas, and may have a higher point.", "Some of these results are doubtful; see the notes after them."], "r²SCAN+rVV10": {"reaction_energy_with_the_by_product_in_the_gas_eV": 0.22}, "notes_on_the_results": {"doubts": ["Its saddle wasn't followed down to the reactants and the products."]}}]}}, "precursor_on_a_layer_with_one_molecule_missing": {"Cu(111)": "It wasn't calculated, since this layer isn't shown to stay at any of these temperatures, by any of the methods."}, "comparison": {"about": "These are calculated steps on ideal slabs, and no forecast of whether or where a film grows, even where the methods agree. A rule that we built on such steps called 22 of 50 published cases of selective deposition rightly (44%), where always saying “no selectivity” gets 25. What follows comes from the same states as the rates above. The precursor's uptake is how often an empty site gains it for at least a second. Where the bound molecule stays that long, every collision is assumed to count, less any that a calculated saddle before that state turns back. Otherwise it's the collisions times the chance of its likeliest reaction that leaves its central atom there. It has a range where a product can fall back or carry that atom off, or where the whole molecule, if it ignored its neighbours, would fill most sites but leaves within a second, as the further step that uses that state up takes a second or no time. Where r²SCAN+rVV10 has a by-product leave within that second, its calculated exit is the further step, and gives no range. By our own criterion the inhibitor stays where a lone molecule takes the layer's form within 100 s at 100 Pa, and then can't return to the gas within a second. A form that loses an H to a metal, or an acidic one to a bare metallic nitride's N or a metal's adsorbed O (whose hop to the metal is assumed), stays instead unless it's over 0.2 eV uphill in free energy, with that H adsorbed or gone as H₂ at 0.1 Pa, and always where we lack the H's energy. The layer is then taken to be complete, unless heat removes one of its molecules, or takes one over the top of a scission on a metal (other than a β hydrogen's), within a second, which may only thin it, and the precursor then has no rate. Nor has it where a form that wouldn't last crosses such a top, or loses one of two fragments other than H, sooner than it returns to the gas. Otherwise, where no form stays the surface is taken to be clean, though a few molecules may still break there, and where only another form does, whose layer wasn't calculated, the precursor has no rate. A layer is full by our own cut-off on what a further molecule gains, and a missing molecule's site is as it was before the inhibitor came. Further bonds, cross-links and reactions of a molecule's leftover ligands are left out, and only a few sorts of loss were searched. A form that has given off a by-product is assumed not to return, though on a hydroxylated oxide it might, by taking a neighbouring OH's proton.", "the_inhibitor's_fate": {"Cu(111)": {"r²SCAN+rVV10": ["has no known fate (its layer's energies and a lone molecule's disagree)", "doesn't stay", "doesn't stay"], "rev-vdW-DF2": ["doesn't stay", "doesn't stay", "doesn't stay"], "optB88-vdW": ["doesn't stay", "doesn't stay", "doesn't stay"]}, "SiO₂": {"r²SCAN+rVV10": ["stays", "stays", "stays"], "rev-vdW-DF2": ["stays", "stays", "stays"], "optB88-vdW": ["stays", "stays", "stays"], "HSE06-D3(BJ)": ["stays", "stays", "stays"], "ωB97M-V": ["stays", "stays", "stays"]}}, "log10_of_the_precursor's_uptake_on_Cu(111)_over_that_on_SiO₂": {"without the inhibitor": {"r²SCAN+rVV10": [0.0, 0.0, -0.2], "rev-vdW-DF2": [-0.9, -1.8, -2.3], "optB88-vdW": [0.0, -0.1, -0.5], "spread": [0.9, 1.8, 2.1]}}, "at_250_C": {"the inhibitor": "By r²SCAN+rVV10, on Cu(111) the inhibitor doesn't stay, and on SiO₂ it stays. On SiO₂ one more molecule would still lower the free energy, by up to 0.5 eV, so a real layer may be denser, and may block better. On SiO₂ each of its molecules keeps a reactive group on its Si, whose further reactions are left out.", "without the inhibitor": "By r²SCAN+rVV10, on Cu(111) the precursor is taken up by reacting (Ta(NMe₂)₅ → C₁₀H₂₉N₅Ta* + H*, by C–H scission), at about 10^4 s⁻¹. On Cu(111) that holds only if the H that it loses doesn't return, which is unlikely unless it reacts further, as the step is uphill in free energy even with that H gone as H₂. On SiO₂ the precursor is taken up by reacting (O–H* + Ta(NMe₂)₅ → O–Ta(NMe₂)₄* + HNMe₂), at about 10^4 s⁻¹. Its calculated uptake is within tenfold on the two by r²SCAN+rVV10 and optB88-vdW, but at least tenfold faster on SiO₂ by rev-vdW-DF2. It's over 1 s⁻¹ on both by all 3 methods."}}, "run_times": {"about": "Measured hours of all the calculations that this pair draws on, most of which other records share. A card is a GPU.", "programs": ["dft", "dft", "PET-MAD-S 1.6.0", "dft-python", "simple-dftd3 1.7"], "r²SCAN+rVV10": {"core_hours": 1449.64}, "rev-vdW-DF2": {"core_hours": 78.0}, "optB88-vdW": {"core_hours": 85.34}, "HSE06-D3(BJ)": {"core_hours": 56.05, "card_hours": 0.07}, "ωB97M-V": {"core_hours": 144.38, "card_hours": 0.12}, "searches, and other runs": {"core_hours": 590.77, "card_hours": 0.18}}}